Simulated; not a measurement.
{"formula": "Cs2LiIrCl6", "space_group": "P-3m1", "property": "electric field gradients and quadrupole couplings", "method": {"name": "r²SCAN+rVV10", "program": "dft", "known_error": "These runs use's own PAW data, which differ from the ground state's."}, "notes": ["The gradients are for atoms at rest. Vzz is the tensor's principal value of largest size. A coupling is the size of eQVzz/h, for the isotope's tabulated quadrupole moment Q (Stone, IAEA, INDC(NDS)-0833, 2021).", "Spin–orbit coupling is left out, which can move the gradients at and beside Ir. In our tests it moved some heavy elements' by next to nothing, and Bi's in Bi₂Se₃ by over half.", "The remaining notes are on the crystal's structure and ground state.", "In our tests on compounds of Rh, Ir, Pd, Pt or Au with oxygen or a halogen, the gap in r²SCAN+rVV10 was typically 30 to 50% narrower than HSE06's, which may itself be too wide.", "With spin–orbit coupling a gap in r²SCAN+rVV10 is usually too narrow, so it needn't be nearer the real one than the gap without."], "values": {"sites": {"Cs": {"Vzz_1e21_V_per_m2": 4.54, "asymmetry": 0.0, "isotope": "133Cs", "quadrupole_coupling_size_MHz": 0.377, "highest_NQR_line_MHz": 0.081}, "Li": {"Vzz_1e21_V_per_m2": 0.024, "asymmetry": 0.0, "isotope": "7Li", "quadrupole_coupling_size_MHz": 0.023, "highest_NQR_line_MHz": 0.011}, "Ir": {"Vzz_1e21_V_per_m2": 0.54, "asymmetry": 0.0, "Vzz_axis": "along c", "isotope": "191Ir", "quadrupole_coupling_size_MHz": 10.7, "highest_NQR_line_MHz": 5.37}, "Cl": {"Vzz_1e21_V_per_m2": 19.1, "asymmetry": 0.12, "isotope": "35Cl", "quadrupole_coupling_size_MHz": 37.7, "highest_NQR_line_MHz": 18.9}}}, "structure": {"cell": {"a": 7.107, "c": 5.963}, "sites": [["Cs", "2d", "1/3", "2/3", 0.247], ["Li", "1a", 0, 0, 0], ["Ir", "1b", 0, 0, 0.5], ["Cl", "6i", 0.1565, 0.8435, 0.7301]], "relaxed_in": "r²SCAN+rVV10", "starting_structure": "a calculated one, made by putting other elements into a structure from the Materials Project or the Crystallography Open Database and relaxing it with the learned potential PET-OMat"}, "ground_state": {"method": "r²SCAN+rVV10", "program": "dft", "energy_above_hull_meV_per_atom": 0, "magnetic_order": "none"}, "notes_on_the_results": {"notes": ["By Löwdin's projections in the DFT code, Ir's d orbitals hold 7.67 electrons, and dxy + dx²−y² − (dxz + dyz)/2 − dz² is −0.01, with z along the axis of Vzz. These counts move charge from anions to cations, so they compare only between sites with like neighbours, and to about 0.03 electron. A positive imbalance makes Vzz more positive, but uneven p orbitals, which aren't counted, often outweigh it.", "The gradient at Ir is less sure than the known error says."]}, "run_times": {"this_property": ["r²SCAN+rVV10 single point with electric field gradients (10 atoms, 189 k-points): 10 s on 4 vCPUs (Intel Xeon).", "r²SCAN+rVV10 single point (10 atoms, 189 k-points): 26 s on 4 vCPUs (Intel Xeon).", "Together these used 2.4 vCPU-minutes."]}}